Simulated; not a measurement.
{"formula": "Li3CuFe2O6", "space_group": "C2/m", "property": "electric field gradients and quadrupole couplings", "method": {"name": "r²SCAN+U (U = 3 eV on Cu and 2.5 eV on Fe)", "program": "dft", "known_error": "In our tests on 74 crystals, none a known magnet or with a U, 83 quadrupole couplings lay typically 10% from the measured ones, but small ones can be far off, and in four salts with nearly degenerate d orbitals Fe's Mössbauer splittings were mostly 1.6 to 3 times too large."}, "notes": ["The gradients are for atoms at rest. Vzz is the tensor's principal value of largest size. A coupling is the size of eQVzz/h, for the isotope's tabulated quadrupole moment Q (Stone, IAEA, INDC(NDS)-0833, 2021). A site's number counts its element's sites in the structure's order.", "The gradients are those of the magnetic state, whose order, uneven filling of the orbitals or slight distortion can give a site a gradient or an asymmetry that the structure's symmetry forbids. Where it makes a site's atoms differ, the largest is given. An NQR line leaves out the hyperfine field of that order, which would split it.", "The remaining notes are on the crystal's structure and ground state.", "In our tests on ten oxides and oxychlorides of divalent Cu, the gap in r²SCAN with a U missed measured ones by 0.4 eV on average, and was from 1.0 too narrow to 0.4 too wide.", "r²SCAN+U can choose the wrong magnetic order, or give one to a crystal that really has none.", "Where Cu is beyond divalent, the gap and the moments can be false: r²SCAN with a U gave both to LaCuO₃, whose films are paramagnetic metals (Wang et al., arXiv:2504.07369, 2025)."], "caution": "Some of these results are doubtful; see the notes after them.", "structure": {"cell": {"a": 12.82, "b": 2.934, "c": 5.878, "beta": 103.61}, "sites": [["Li", "2a", 0, 0, 0], ["Li", "4i", 0.3382, 0, 0.6674], ["Cu", "2c", 0, 0, 0.5], ["Fe", "4i", 0.3341, 0, 0.1712], ["O", "4i", 0.1617, 0, 0.5902], ["O", "4i", 0.1706, 0, 0.0711], ["O", "4i", 0.4963, 0, 0.2639]], "relaxed_in": "r²SCAN+U (U = 3 eV on Cu and 2.5 eV on Fe)", "starting_structure": "a calculated one from the Materials Project"}, "values": {"sites": {"Li1": {"Vzz_1e21_V_per_m2": -0.056, "asymmetry": 0.3, "isotope": "7Li", "quadrupole_coupling_size_MHz": 0.055, "highest_NQR_line_MHz": 0.028}, "Li2": {"Vzz_1e21_V_per_m2": 0.036, "asymmetry": 0.85, "isotope": "7Li", "quadrupole_coupling_size_MHz": 0.035, "highest_NQR_line_MHz": 0.019}, "Cu": {"Vzz_1e21_V_per_m2": -1.77, "asymmetry": 0.26, "Vzz_axis": "along a", "isotope": "63Cu", "quadrupole_coupling_size_MHz": 9.42, "highest_NQR_line_MHz": 4.77}, "Fe": {"Vzz_1e21_V_per_m2": 1.37, "asymmetry": 0.11}, "O1": {"Vzz_1e21_V_per_m2": 4.29, "asymmetry": 0.22, "isotope": "17O", "quadrupole_coupling_size_MHz": 2.66, "highest_NQR_line_MHz": 0.79}, "O2": {"Vzz_1e21_V_per_m2": -1.07, "asymmetry": 0.72, "isotope": "17O", "quadrupole_coupling_size_MHz": 0.661, "highest_NQR_line_MHz": 0.183}, "O3": {"Vzz_1e21_V_per_m2": -4.46, "asymmetry": 0.24, "isotope": "17O", "quadrupole_coupling_size_MHz": 2.76, "highest_NQR_line_MHz": 0.82}}}, "ground_state": {"method": "r²SCAN+U", "program": "dft", "energy_above_hull_meV_per_atom": 24, "magnetic_order": "antiferromagnetic"}, "notes_on_the_results": {"notes": ["By Löwdin's projections, Cu's d orbitals hold 9.10 electrons, and dxy + dx²−y² − (dxz + dyz)/2 − dz² is −0.04, with z along the axis of Vzz. These counts move charge from anions to cations, so they compare only between sites with like neighbours, and to about 0.03 electron. A positive imbalance makes Vzz more positive, but uneven p orbitals, which aren't counted, often outweigh it.", "Where the asymmetry is near 1, Vzz's sign and axis say little."]}, "run_times": {"this_property": ["r²SCAN+U single point with electric field gradients (24 atoms, 196 k-points, spin-polarised): 60 s on 16 vCPUs (Intel Xeon).", "r²SCAN+U single point (24 atoms, 196 k-points, spin-polarised): 56 s on 16 vCPUs (Intel Xeon).", "Together these used 31 vCPU-minutes."]}}